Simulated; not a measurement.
{"formula": "ZnPaCl6", "space_group": "C2/m", "property": "band gap", "method": {"name": "HSE06, without phonons or spin–orbit coupling", "program": "dft", "known_error": "We have no test on such magnets, and in our tests on four magnetic dioxides of actinides HSE06 missed the measured gap by 0.3 eV on average."}, "notes": ["HSE06's band edges were sought on its k-mesh, at points where the ground state's bands lie at or near their edges, and where its own levels pointed to a narrower gap. So a place that symmetry doesn't fix is usually taken from those bands, and is only rough.", "Spin–orbit coupling, which is left out, splits a partly filled f shell, and may change this gap markedly.", "Coordinates of k are in the reciprocal axes of the conventional cell.", "The remaining notes are on the crystal's structure and ground state.", "Few compounds of Pa have been made, so a missing competing phase is likelier than usual.", "A partly filled 5f shell has several states in r²SCAN, and a calculation can end in one that is up to 0.1 eV per atom above the lowest, with another gap and another ranking of the magnetic orders.", "r²SCAN puts the filled 5f levels of protactinium too high and the empty ones too low, so the real gap may be much wider than r²SCAN's, as it was by 1.5 to 2 eV in our tests of three dioxides.", "r²SCAN+rVV10 can choose the wrong magnetic order, or give one to a crystal that really has none."], "caution": "The crystal's structure or ground state is in some doubt; see the notes after the results.", "structure": {"cell": {"a": 6.351, "b": 10.916, "c": 6.331, "beta": 107.86}, "sites": [["Zn", "2a", 0, 0, 0], ["Pa", "2d", 0, 0.5, 0.5], ["Cl", "4i", 0.2486, 0, 0.7603], ["Cl", "8j", 0.2259, 0.1598, 0.2336]], "relaxed_in": "r²SCAN+rVV10", "starting_structure": "a calculated one from the Alexandria database"}, "values": {"band_gap_eV": 3.01, "gap_type": "direct", "valence_top_at": "near k = (0.29, 0, −0.25)", "conduction_bottom_at": "near k = (0.29, 0, −0.25)", "least_direct_gap_eV": 3.01, "band_gap_with_spin_orbit_eV": null}, "ground_state": {"method": "r²SCAN+rVV10", "program": "dft", "energy_above_hull_meV_per_atom": 71, "band_gap_eV": 1.09, "band_gap_with_spin_orbit_eV": 0.94, "magnetic_order": "ferromagnetic", "kind_of_order_is_decided_in_this_method": false}, "notes_on_the_results": {"notes": ["Both edges belong to the majority spin.", "The valence bands are as high at Γ, to within 0.01 eV.", "HSE06 with spin–orbit coupling isn't set up here for magnets. The change that the coupling makes in r²SCAN+rVV10 would leave a gap of 2.86 eV, but what it does to this partly filled shell there needn't hold in HSE06.", "The remaining notes are on the crystal's structure and ground state.", "The ground state's moments on protactinium are the spins alone, without the orbital moments that spin–orbit coupling brings. The real moments on protactinium, and their order, may be quite different, or they may vanish.", "The magnetic order is undecided, since the lowest states are too close to rank with confidence.", "The gap depends on the order: in r²SCAN+rVV10 and on the same k-points, another state, with opposed spins and no net moment, has a gap that is 0.09 eV wider."]}, "run_times": {"this_property": ["HSE06 single point with band energies, 2 runs (8 atoms, 36 k-points, bands at 4 k-points, spin-polarised): 86 s to 1.7 min each on 16 vCPUs (Intel Xeon).", "PBEsol+U single point, 2 runs (8 atoms, 18 k-points, spin-polarised): 8 to 12 s each on 4 vCPUs (Intel Xeon).", "PBEsol+U search for the lowest filling of the orbitals (8 atoms, 18 k-points, spin-polarised, light settings): 25 s on 4 vCPUs (Intel Xeon).", "Together these used 53 vCPU-minutes."]}}